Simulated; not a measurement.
{"material": "amorphous C₅₆Si₂₀H₁₄N₁₀ at 1.980 g/cm³", "family": "covalent amorphous films", "design": {"base": "C", "second": "N", "second_percent": 10, "third": "H", "third_percent": 14, "fourth": "Si", "fourth_percent": 20, "packing": 70}, "nominal_atomic_percent": {"C": 56.0, "H": 14.0, "N": 10.0, "Si": 20.0}, "method": "One cell of this glass, which learned potentials quenched from the melt and DFT then relaxed. One cell's values scatter about the glass's. Springs hindered gas molecules from forming while it was hot, and where there is Si they also hinder any O from bonding to C or H. The density is an input. So fast a quench leaves far more dangling bonds than a real film has, and the composition may really crystallise or unmix. VASP then calculated the cells in r²SCAN+rVV10 at one k-point, without spin. A cell counts as relaxed if no force is over 0.15 eV/Å. A learned potential proposes how the ions follow a strain or a field, and directions in which it slides are pinned. That can leave one cell's modulus a fifth too high. The moduli are Voigt's averages, an upper bound. Neighbours are counted within 0.4 Å of the sum of their covalent radii but not across four-membered rings, and their means are over the atoms other than hydrogen. The mean bond length averages each kind of bond's median, and leaves out bonds to hydrogen. The formation energy is from the elements' crystals and molecules, whose runs had their own cutoff and k-meshes, with no correction. The electrons' responses are plain r²SCAN's. The spectrum is of independent electrons on a finer mesh, with the empty bands raised by HSE06's shift. The index is at 633 nm, from ε∞ in a finite field, with that spectrum's dispersion. A defect's absorption can pull a cell's index below √ε∞.", "check_against_measurements": {"summary": "Against measurements on deposited films, at their measured densities, this method's mean error, and its root-mean-square error in a change, were: Young's modulus 15% high and 31% (9 cases, and 4 with no value); index 31% high and 76% (10 cases, and 7 with no value); dielectric constant κ 4% low and 23% (13 cases, and 1 with no value). Over amorphous materials of all sorts, they were 1% high and 2% for 50 bond lengths, and 1% high and 13% for 53 coordination numbers. The index did no better than predicting no change. No formation energy or thermal conductivity was compared.", "properties": {"Young's modulus": {"bar": "missed, with an error in a change of 31%, against a bar of 22% and 143% for predicting no change", "least_change_taken_as_resolved": "37%"}, "dielectric constant κ": {"bar": "missed, with an error in a change of 23%, against a bar of 15% and 40% for predicting no change", "least_change_taken_as_resolved": "27%"}, "mean bond length": {"bar": "missed, with an error in a change of 2.7% among films, against a bar of 2% and 22% for predicting no change", "least_change_taken_as_resolved": "4%"}, "mean coordination number": {"bar": "missed, with an error in a change of 13% (15% among films), against a bar of 10% and 69% for predicting no change", "least_change_taken_as_resolved": "17%"}}, "failed": {"refractive index": "an error in a change of 76%, against a bar of 3.5% and 18% for predicting no change"}}, "atoms_in_the_cell": {"C": 61, "H": 15, "N": 11, "Si": 22}, "density_g_per_cm3": 1.98, "youngs_modulus_gpa": 106.64, "mean_coordination": 3.202, "mean_bond_length_angstrom": 1.683, "formation_energy_ev_per_atom": 0.231, "pressure_gpa": -2.538, "bulk_modulus_gpa": 65.216, "shear_modulus_gpa": 43.439, "hse06_gap_between_levels_at_gamma_ev": 0.77, "failures": ["It gave no response to a field. Its gap in r²SCAN is under 0.25 eV, which is too narrow for a finite field."], "structure_from_the_learned_potential": {"cubic_cell_side_angstrom": 10.842, "positions_angstrom": {"C": [[3.229, 7.475, 0.446], [8.166, 2.46, 8.081], [1.454, 5.023, 4.487], [7.593, 8.151, 0.299], [0.341, 0.821, 6.246], [8.082, 3.872, 8.382], [6.187, 7.121, 4.33], [0.502, 6.941, 2.579], [0.817, 10.39, 1.395], [9.935, 0.693, 9.455], [8.652, 10.428, 3.425], [4.909, 1.18, 9.511], [3.913, 5.188, 9.976], [5.67, 4.16, 3.693], [3.779, 1.652, 8.966], [8.707, 6.295, 6.718], [9.518, 3.58, 4.511], [2.712, 2.202, 8.571], [9.603, 0.312, 10.839], [9.834, 4.198, 5.761], [1.612, 0.183, 2.375], [0.84, 9.106, 10.202], [5.404, 10.817, 2.445], [1.486, 2.237, 7.985], [10.702, 2.05, 5.745], [9.721, 5.644, 6.108], [7.493, 1.818, 7.021], [9.276, 5.63, 9.862], [10.264, 0.064, 1.198], [5.822, 4.984, 0.752], [6.997, 1.944, 3.524], [0.988, 0.835, 7.603], [10.666, 3.257, 6.514], [1.442, 9.319, 0.61], [3.592, 5.802, 8.668], [0.128, 0.182, 8.69], [4.988, 9.672, 1.58], [10.132, 2.258, 4.491], [4.004, 6.914, 8.025], [4.109, 0.566, 2.937], [3.744, 5.722, 5.438], [4.917, 5.77, 0.098], [0.706, 3.367, 7.593], [9.531, 3.071, 9.932], [9.515, 0.639, 2.495], [10.587, 5.8, 10.07], [10.578, 7.228, 3.827], [4.587, 7.176, 0.395], [1.023, 1.157, 3.226], [2.691, 5.21, 4.903], [6.294, 2.879, 4.199], [3.598, 9.629, 1.609], [9.834, 8.44, 3.971], [10.511, 1.362, 3.367], [8.937, 4.226, 9.445], [6.735, 6.898, 3.11], [9.037, 1.901, 9.221], [2.729, 8.767, 0.883], [3.044, 10.739, 2.395], [8.924, 9.002, 3.089], [0.567, 9.841, 9.262]], "H": [[0.92, 4.333, 8.029], [3.528, 9.251, 5.141], [4.878, 2.362, 6.485], [5.868, 0.719, 1.768], [4.699, 3.925, 3.234], [0.706, 7.728, 1.861], [2.803, 5.231, 8.175], [8.112, 9.108, 0.137], [1.855, 0.175, 7.534], [1.679, 1.705, 3.891], [10.28, 3.01, 10.708], [5.141, 1.607, 10.49], [3.949, 4.103, 9.895], [4.054, 1.457, 3.547], [5.875, 3.971, 0.34]], "N": [[1.493, 7.342, 6.314], [4.069, 8.605, 5.704], [8.655, 9.648, 6.582], [5.643, 9.074, 9.45], [6.492, 8.143, 6.964], [6.731, 6.369, 8.836], [0.918, 5.921, 10.207], [2.317, 4.795, 1.522], [0.201, 10.532, 5.665], [6.348, 10.326, 5.315], [6.262, 4.619, 6.369]], "Si": [[8.82, 4.134, 2.833], [0.473, 6.447, 5.382], [5.775, 8.646, 5.486], [9.63, 9.849, 5.118], [6.651, 5.127, 2.422], [5.627, 7.673, 8.378], [6.223, 2.864, 6.099], [8.056, 7.748, 2.043], [8.118, 7.102, 9.598], [2.445, 5.78, 0.187], [5.476, 5.45, 5.048], [7.266, 10.782, 6.817], [5.771, 8.579, 0.296], [1.5, 5.431, 2.75], [6.875, 0.118, 3.79], [7.306, 5.284, 7.544], [8.253, 8.084, 7.291], [3.15, 7.274, 6.396], [8.18, 2.023, 2.011], [7.888, 1.047, 10.618], [9.672, 6.163, 2.304], [6.176, 10.695, 9.04]]}}, "structure_relaxed_by_dft": {"cubic_cell_side_angstrom": 10.842, "positions_angstrom": {"C": [[3.22, 7.492, 0.438], [8.197, 2.449, 8.084], [1.434, 4.95, 4.486], [7.578, 8.147, 0.315], [0.346, 0.758, 6.266], [8.098, 3.88, 8.375], [6.189, 7.121, 4.362], [0.508, 6.939, 2.604], [0.819, 10.428, 1.389], [9.95, 0.663, 9.475], [8.661, 10.425, 3.46], [5.048, 1.358, 9.186], [3.914, 5.195, 9.97], [5.673, 4.152, 3.7], [3.767, 1.651, 8.967], [8.69, 6.299, 6.716], [9.483, 3.549, 4.553], [2.642, 2.15, 8.663], [9.582, 0.29, 0.014], [9.797, 4.159, 5.791], [1.611, 0.229, 2.348], [0.795, 9.031, 10.225], [5.394, 10.84, 2.471], [1.446, 2.184, 8.032], [10.643, 1.974, 5.781], [9.709, 5.601, 6.141], [7.511, 1.801, 7.038], [9.271, 5.634, 9.852], [10.25, 0.057, 1.219], [5.839, 4.987, 0.75], [6.992, 1.946, 3.521], [0.984, 0.792, 7.626], [10.628, 3.196, 6.549], [1.448, 9.332, 0.603], [3.608, 5.777, 8.635], [0.126, 0.123, 8.705], [4.987, 9.685, 1.606], [10.109, 2.221, 4.53], [3.987, 6.912, 7.998], [4.106, 0.589, 2.955], [3.722, 5.706, 5.407], [4.918, 5.768, 0.106], [0.672, 3.325, 7.603], [9.51, 3.06, 9.945], [9.512, 0.623, 2.512], [10.591, 5.789, 10.061], [10.478, 7.119, 3.848], [4.573, 7.175, 0.409], [1.021, 1.226, 3.197], [2.673, 5.168, 4.896], [6.299, 2.878, 4.222], [3.595, 9.659, 1.613], [9.813, 8.405, 3.983], [10.512, 1.367, 3.372], [8.938, 4.248, 9.434], [6.736, 6.881, 3.127], [9.085, 1.902, 9.201], [2.722, 8.794, 0.867], [3.043, 10.763, 2.395], [8.924, 8.981, 3.108], [0.564, 9.777, 9.272]], "H": [[0.873, 4.302, 8.036], [3.528, 9.304, 5.179], [4.888, 2.307, 6.553], [5.816, 0.771, 1.796], [4.696, 3.903, 3.255], [0.764, 7.789, 1.982], [2.835, 5.175, 8.143], [8.109, 9.099, 0.142], [1.864, 0.149, 7.553], [1.678, 1.811, 3.833], [10.223, 2.999, 10.764], [5.66, 2.249, 9.392], [3.913, 4.102, 9.939], [4.057, 1.472, 3.581], [5.901, 3.965, 0.356]], "N": [[1.454, 7.323, 6.293], [4.058, 8.624, 5.718], [8.689, 9.634, 6.586], [5.605, 9.119, 9.469], [6.497, 8.216, 7.005], [6.695, 6.375, 8.838], [0.937, 5.877, 10.129], [2.32, 4.787, 1.531], [0.264, 10.453, 5.704], [6.349, 10.327, 5.332], [6.256, 4.606, 6.374]], "Si": [[8.825, 4.155, 2.878], [0.449, 6.384, 5.381], [5.771, 8.641, 5.497], [9.673, 9.82, 5.126], [6.645, 5.119, 2.434], [5.592, 7.694, 8.382], [6.197, 2.861, 6.115], [8.049, 7.729, 2.059], [8.095, 7.122, 9.599], [2.438, 5.789, 0.198], [5.456, 5.447, 5.051], [7.31, 10.727, 6.791], [5.753, 8.593, 0.322], [1.532, 5.448, 2.773], [6.875, 0.121, 3.804], [7.282, 5.308, 7.538], [8.272, 8.072, 7.312], [3.111, 7.282, 6.366], [8.182, 2.054, 2.038], [7.903, 1.054, 10.682], [9.692, 6.16, 2.312], [6.182, 10.694, 9.036]]}}, "run_times": ["melt and quenches on learned NEPs in LAMMPS, and an anneal on PET-MAD-S 1.6, 6 runs (109 to 113 atoms): 5,075 to 5,679 s each on 4 vCPUs (AMD EPYC).", "r²SCAN+rVV10 relaxation in VASP, 5 runs (109 to 110 atoms): 399 to 2,760 s each on 16 vCPUs (AMD EPYC, Intel Xeon).", "r²SCAN response to a field in VASP, with no result, 2 runs: 77 to 293 s each on 16 vCPUs (AMD EPYC).", "r²SCAN+rVV10 elastic constants in VASP, 5 runs (109 to 110 atoms): 851 to 1,136 s each on 16 vCPUs (AMD EPYC, Intel Xeon).", "HSE06 levels in VASP, 3 runs (109 atoms): 85 to 118 s each on 16 vCPUs (AMD EPYC).", "r²SCAN optical spectrum in VASP, 3 runs (109 atoms): 399 to 747 s each on 16 vCPUs (AMD EPYC, Intel Xeon).", "r²SCAN response to a field in VASP (109 atoms): 2,422 s on 16 vCPUs (AMD EPYC).", "a step, with no result: 10,999 s on 16 vCPUs (AMD EPYC).", "r²SCAN+rVV10 force constants in VASP (109 atoms): 536 s on 16 vCPUs (Intel Xeon)."]}